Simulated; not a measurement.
{"formula": "Cu2WO4", "space_group": "P-1", "property": "point defect", "of": {"defect": "interstitial W"}, "method": {"name": "r²SCAN supercell at one k-point, searched from several starting structures in PBEsol, corrected for its size, and set against HSE06's band edges", "program": "VASP 6.6.1, with our DFT code for the band edges and the permittivity, and pydefect 0.10.1 for the correction", "known_error": "This sort of defect wasn't checked systematically, but donors' levels deeper than 0.1 eV were 0.4 eV from measured ones on average, and anion vacancies' 0.6 eV; formation energies were 0.5 eV off for Schottky and Frenkel pairs, nearly all in halides, and a like calculation of neutral oxygen vacancies was 0.8 eV off."}, "notes": ["Charges from +6 to −2 were calculated, in a supercell of 84 atoms whose images lie 10.1 Å apart. There, at one mean-value k-point, away from Γ, VASP relaxed 25 defect structures with PBEsol, and then, with r²SCAN, the best at each charge that the defect held. A relaxation stops, often at its first step in the second functional, once it is predicted to gain under 4 meV more in the first or 8 meV in the second, and that gain is counted. One that runs out of steps may have up to 50 meV left. The size correction (after Kumagai and Oba) uses a static permittivity of 10.8 to 12.5 by axis.", "The band edges are HSE06's, by our DFT code, 2.3 eV apart. Aligned by the mean electrostatic potential, HSE06's valence-band top lies 0.76 eV below r²SCAN's, and its conduction-band bottom 0.28 eV above r²SCAN's, whose gap is 1.29 eV with the supercell's settings. These values leave out spin–orbit coupling, which narrows the ground state's gap by 0.05 eV. Unless it is said below, a deep level stays put while those edges move, so its depth changes by that edge's shift.", "Each charge's spin was chosen in PBEsol, at a k-point that splits degenerate levels, so a higher one may be the true one. Only its likeliest places were calculated, so a lower one may have been missed. Only the nearest neighbours are listed, so longer bonds may be left out.", "The remaining notes are on the crystal's structure and ground state.", "r²SCAN binds monovalent Cu in oxides too weakly against divalent Cu and the metal, by about 0.1 eV for each Cu atom in our test against measurement. So it makes Cu₂O unstable against CuO and Cu, though the real one is stable.", "r²SCAN puts Cu's and Ag's filled d levels too high, so such a compound's gap is typically 0.8 to 1.5 eV too narrow, and can close."], "caution": "Some of these results are doubtful; see the notes after them.", "values": {"stable_charges": null, "transition_levels": null, "formation_energy_with_fermi_level_at_valence_band_top_eV": null, "formation_energy_with_fermi_level_in_mid_gap_eV": null}, "structure": {"cell": {"a": 5.861, "b": 7.89, "c": 8.142, "alpha": 110.19, "beta": 95.1, "gamma": 93}, "sites": [["Cu", "1a", 0, 0, 0], ["Cu", "1b", 0, 0, 0.5], ["Cu", "2i", 0.1283, 0.3617, 0.0481], ["Cu", "2i", 0.143, 0.2423, 0.3368], ["Cu", "2i", 0.2193, 0.7041, 0.4013], ["W", "2i", 0.3475, 0.638, 0.7747], ["W", "2i", 0.4913, 0.072, 0.8201], ["O", "2i", 0.1341, 0.6645, 0.6025], ["O", "2i", 0.1389, 0.5415, 0.8754], ["O", "2i", 0.2493, 0.0652, 0.6696], ["O", "2i", 0.2801, 0.8215, 0.2472], ["O", "2i", 0.2921, 0.9226, 0.9488], ["O", "2i", 0.4196, 0.2871, 0.0086], ["O", "2i", 0.4342, 0.1735, 0.2867], ["O", "2i", 0.489, 0.4536, 0.658]], "relaxed_in": "r²SCAN", "starting_structure": "a calculated one from the Materials Project"}, "ground_state": {"method": "r²SCAN", "program": "our DFT code", "energy_above_hull_meV_per_atom": 54, "magnetic_order": "none"}, "notes_on_the_results": {"notes": ["The defect's levels aren't settled, since at a charge of +6 the whole cell rearranged. Started from the same rearrangement, the perfect supercell gains nothing that matters in PBEsol, so the rearrangement is the defect's own, and reaches too far for this cell.", "The study goes on without counting those runs of the defect, so none of the numbers below is settled. That leaves no calculated state at a charge of +6, though one there may be stable. It may lie far lower, so any formation energy below may be far too high, and any charge beyond those that were calculated is a guess. As the Fermi level rises through the gap, the defect's charge goes from +4 to +3, then +1, then 0, then −1. (+4/+3) lies 0.39 eV above the valence-band top and 1.95 eV below the conduction-band bottom. (+3/+1) lies 0.76 eV above the valence-band top and 1.58 eV below the conduction-band bottom. It takes more than one electron at once (negative U), and there the charge +2 lies 0.17 eV higher. (+1/0) lies 1.42 eV above the valence-band top and 0.91 eV below the conduction-band bottom. (0/−1) lies 1.70 eV above the valence-band top and 0.64 eV below the conduction-band bottom.", "At a charge of +4, it has 4 O at 1.86 to 1.98 Å, and one Cu atom has moved 0.9 Å away from it. At a charge of +3, with one unpaired electron and 67% of the atoms' spin on three W, it has 4 O at 1.85 to 2.01 Å, and one Cu atom has moved 0.9 Å away from it. At a charge of +1, with one unpaired electron and 60% of the atoms' spin on one W, it has 4 O at 1.94 to 2.09 Å. At a charge of 0, with two unpaired electrons and 57% of the atoms' spin on one W, it has 3 O at 1.96 to 2.03 Å. At a charge of −1, with one unpaired electron and 48% of the atoms' spin on one W, it has 3 O at 2.00 to 2.03 Å.", "Formation energy, not settled: 7.70 eV with the Fermi level in mid-gap (4.63 eV at the valence-band top and 7.32 eV at the conduction-band bottom), under the conditions of growth that favour the defect most, with a chemical potential, counted from the element at 0 K, of −4.63 eV for W, in equilibrium with elemental Cu and solid WO₃ from the Materials Project. These energies put the crystal 54 meV per atom above its competing phases of other formulas, so it is taken as level with them, which narrows the chemical potentials' range or fixes them.", "At a charge of +3 the defect can capture an electron from the conduction-band bottom, which frees 1.41 eV. Its luminescence isn't settled, since its levels aren't, so these numbers are only for information. The atoms then rearrange, by 65.1 amu^½ Å in mass-weighted distance, and give 0.11 eV to phonons, so the emission peaks at 1.30 eV. Of that relaxation, 0.08 eV is the correction for the cell's size, mostly for the ions' polarisation beyond it. The motion and its forces are only those within the cell. An atom moves by 1.5 Å or more, so that distance is too long if a like site lies nearer. They relax too little within the cell for the phonons' energy to be told from noise, but by a classical estimate the band is 0.18 eV wide at half its height at 300 K. As it came, that energy is 106 meV, for a Huang–Rhys factor of 1.0, which is only for information. The two states' parabolas cross 3.9 eV up, which is the classical barrier to capture without light. Any error in HSE06's gap passes into these energies. This capture is at the level (+3/+2), 0.93 eV above the valence-band top and 1.41 eV below the conduction-band bottom. That isn't among the levels above, since the state at a charge of +2 misses being stable by 0.17 eV where it comes nearest. In that state, it has 3 O at 1.89 to 1.95 Å.", "At a charge of +6 at least one starting structure didn't settle, or rearranged the whole cell, and is left out. Where W has a partly filled d or f shell, its levels are less sure, since r²SCAN misplaces such a shell.", "These further numbers aren't settled. A state at a charge of +6 isn't counted, since the whole cell rearranged. If it is counted, then by r²SCAN's own states, at +6, +5, +4, +3, +2, +1, 0, −1 and −2, (+6/+3) lies 0.41 eV above the valence-band top.", "The remaining notes are on the crystal's structure and ground state.", "Learned potentials relaxed some other structures of this formula and put them higher, and DFT didn't calculate them, so one may still be lower."]}, "run_times": {"this_property": ["Our DFT code, r²SCAN single point (28 atoms, 36 k-points): 11 s on 16 vCPUs (AMD EPYC).", "Our DFT code, HSE06 single point with band energies (28 atoms, 48 k-points, bands at 4 k-points): 4.4 min on 32 vCPUs (AMD EPYC).", "Our DFT code, r²SCAN single point with band energies (28 atoms, 60 k-points, bands at 4 k-points): 11 s on 16 vCPUs (AMD EPYC).", "Our DFT code, r²SCAN DFPT Γ-point phonons, permittivity and Born charges with their ground state (28 atoms, 72 k-points, further k-points of its own for the field's response): 3.0 min on 16 vCPUs (AMD EPYC).", "pydefect, finite-size charge corrections, 32 runs: 2 to 3 s each on 4 vCPUs, summing to 86 s.", "Its runs, timed or not, include those on the perfect crystal, and any on an element, but not those behind its hull of competing phases."]}}